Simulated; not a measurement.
{"formula": "HfTi2Rh", "space_group": "P4/mmm", "property": "orbital make-up of the electronic states", "method": {"name": "r²SCAN, with Löwdin's projections of the states", "program": "our DFT code", "known_error": "In our tests on 61 crystals, our DFT code and VASP agreed within 0.05 eV on a centre and 1 point on a share nine times in ten, but another choice of orbitals often changes a share by 10 to 60% of itself, and typically moves a centre by 0.1 eV, or by 0.3 for an early metal's d and 0.7 for a metal's p."}, "notes": ["Our DFT code projects the states on free atoms' orbitals, made orthogonal by Löwdin's method, and our own script averages over energy, so counts and shares are approximate.", "A shell's centre is the mean energy of the middle 80% of its filled states, over all its element's atoms, and its marks are the means around their 10% and 90% points. Its count includes its share of the bonds, so a formally empty shell has one too.", "Energies are from the Fermi level, and states are counted down to −12 eV, or −17 for Hf 5d and Ti 3d. A shell may have gaps between its marks, so its centre is a mean and needn't be a level. Weight in a distant band can pull a mark far out, and the centre too.", "Densities of states are of both spins, and are converged to about 5%, except beside narrow peaks and in dips. Those at the Fermi level are averaged over about 0.1 eV, so beside a steep edge they take in its tail.", "The rest of the states lies in shells that aren't named, such as most elements' outer s, or in no orbital, as between the atoms. Most metals' empty p shells aren't projected on, so their neighbours' counts and shares take in part of that weight.", "These states are calculated without spin–orbit coupling, which would split Hf 5d."], "structure": {"cell": {"a": 3.108, "c": 7.03}, "sites": [["Hf", "1a", 0, 0, 0], ["Ti", "2h", 0.5, 0.5, 0.281], ["Rh", "1b", 0, 0, 0.5]], "relaxed_in": "r²SCAN", "starting_structure": "a calculated one from the Alexandria database"}, "values": {"filled_shells": {"Hf 5d": {"electrons_per_atom": 3.3, "centre_eV": -1.42, "lower_mark_eV": -3.4, "upper_mark_eV": -0.4}, "Ti 3d": {"electrons_per_atom": 2.8, "centre_eV": -1.7, "lower_mark_eV": -4.0, "upper_mark_eV": -0.2}, "Rh 4d": {"electrons_per_atom": 8.3, "centre_eV": -3.37, "lower_mark_eV": -4.5, "upper_mark_eV": -1.8}}, "states_at_the_fermi_level_per_eV_per_atom": 1.11, "mean_states_per_eV_per_atom_in_ranges_from_the_fermi_level": {"−1.5 to 0 eV": 1.06, "−0.3 to 0 eV": 1.06, "0 to 0.3 eV": 1.05, "0 to 1.5 eV": 1.27}, "shares_at_the_fermi_level_percent": {"Ti 3d": 59, "Rh 4d": 15, "Hf 5d": 12, "the rest": 14}, "states_at_the_fermi_level_per_eV_per_atom_of_its_element": {"Hf 5d": 0.53, "Ti 3d": 1.31, "Rh 4d": 0.66}}, "ground_state": {"method": "r²SCAN", "program": "our DFT code", "energy_above_hull_meV_per_atom": 85, "magnetic_order": "none"}, "notes_on_the_results": {"notes": ["Within 1.5 eV of the Fermi level the density of states, per eV and atom and averaged over about 0.1 eV, is highest (2.51) at +1.25 eV. Within 1.5 eV of the Fermi level it is lowest (0.73) at +0.50 eV."]}, "run_times": {"this_property": ["Our DFT code, r²SCAN single point with density of states (4 atoms, 605 k-points, 4,410-point k-mesh for the density of states): 37 s on 4 vCPUs (Intel Xeon)."]}}